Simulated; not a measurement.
{"formula": "Zr3NiCu2", "space_group": "Cmmm", "property": "orbital make-up of the electronic states", "method": {"name": "r²SCAN, with Löwdin's projections of the states", "program": "our DFT code", "known_error": "In our tests on 61 crystals, our DFT code and VASP agreed within 0.05 eV on a centre and 1 point on a share nine times in ten, but another choice of orbitals often changes a share by 10 to 60% of itself, and typically moves a centre by 0.1 eV, or by 0.3 for an early metal's d and 0.7 for a metal's p."}, "notes": ["Our DFT code projects the states on free atoms' orbitals, made orthogonal by Löwdin's method, and our own script averages over energy, so counts and shares are approximate.", "A shell's centre is the mean energy of the middle 80% of its filled states, over all its element's atoms, and its marks are the means around their 10% and 90% points. Its count includes its share of the bonds, so a formally empty shell has one too.", "Energies are from the Fermi level, and states are counted down to −12 eV, or −17 for Zr 4d. A shell may have gaps between its marks, so its centre is a mean and needn't be a level. Weight in a distant band can pull a mark far out, and the centre too.", "Densities of states are of both spins, and are converged to about 5%, except beside narrow peaks and in dips. Those at the Fermi level are averaged over about 0.1 eV, so beside a steep edge they take in its tail.", "The rest of the states lies in shells that aren't named, such as most elements' outer s, or in no orbital, as between the atoms. Most metals' empty p shells aren't projected on, so their neighbours' counts and shares take in part of that weight."], "caution": "The crystal's structure or ground state is in some doubt; see the notes after the results.", "values": {"filled_shells": {"Zr 4d": {"electrons_per_atom": 3.2, "centre_eV": -2.08, "lower_mark_eV": -4.3, "upper_mark_eV": -0.2}, "Ni 3d": {"electrons_per_atom": 8.8, "centre_eV": -2.28, "lower_mark_eV": -3.2, "upper_mark_eV": -1.1}, "Cu 3d": {"electrons_per_atom": 9.6, "centre_eV": -3.34, "lower_mark_eV": -4.0, "upper_mark_eV": -2.4}}, "states_at_the_fermi_level_per_eV_per_atom": 0.85, "mean_states_per_eV_per_atom_in_ranges_from_the_fermi_level": {"−1.5 to 0 eV": 0.81, "−0.3 to 0 eV": 1.01, "0 to 0.3 eV": 0.81, "0 to 1.5 eV": 0.82}, "shares_at_the_fermi_level_percent": {"Zr 4d": 68, "Ni 3d": 12, "Cu 3d": 7, "the rest": 13}, "states_at_the_fermi_level_per_eV_per_atom_of_its_element": {"Zr 4d": 1.15, "Ni 3d": 0.61, "Cu 3d": 0.18}}, "structure": {"cell": {"a": 4.584, "b": 13.712, "c": 3.242}, "sites": [["Zr", "2a", 0, 0, 0], ["Zr", "4i", 0, 0.3407, 0], ["Ni", "2c", 0.5, 0, 0.5], ["Cu", "4j", 0, 0.1779, 0.5]], "relaxed_in": "r²SCAN", "starting_structure": "a calculated one from the Alexandria database"}, "ground_state": {"method": "r²SCAN", "program": "our DFT code", "energy_above_hull_meV_per_atom": 83, "magnetic_order": "antiferromagnetic"}, "notes_on_the_results": {"notes": ["Within 1.5 eV of the Fermi level the density of states, per eV and atom and averaged over about 0.1 eV, is highest (1.07) at −0.20 eV. Within 1.5 eV of the Fermi level it is lowest (0.56) at −1.25 eV.", "The remaining notes are on the crystal's structure and ground state.", "DFT often gives a metal weak moments that the real one lacks, so this one's may not be real."]}, "run_times": {"this_property": ["Our DFT code, r²SCAN single point with density of states (12 atoms, 264 k-points, 1,400-point k-mesh for the density of states, spin-polarised): 58 s on 16 vCPUs (AMD EPYC)."]}}